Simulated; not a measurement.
{"formula": "Ca2MgSn9", "space_group": "P4/mmm", "property": "Mössbauer parameters", "of": {"nucleus": "119Sn"}, "method": {"name": "r²SCAN", "program": "dft", "known_error": "In our tests its isomer shifts missed 27 measured ones by 0.12 mm/s on average, and its splittings were typically a quarter off, and too large for tin(II)."}, "notes": ["The parameters are for atoms at rest. Velocities are for the γ ray of 23.87 keV. The splitting has the sign of eQVzz, for the excited level's tabulated quadrupole moment Q of −132 mb (Stone, IAEA, INDC(NDS)-0833, 2021). A site's number counts its element's sites in the structure's order.", "The isomer shift is against CaSnO₃ or SnO₂, from the density at the nucleus by a straight line that is fitted to the measured shifts of 27 sites. How well it ranks similar crystals hasn't been tested.", "Spin–orbit coupling is left out, which can move the gradients at and beside Sn. In our tests it moved some heavy elements' by next to nothing, and Bi's in Bi₂Se₃ by over half.", "The remaining notes are on the crystal's structure and ground state.", "r²SCAN puts grey tin, the reference for Sn, about 0.1 eV per atom too far below white tin, the metal (against the real difference in Mehl et al., arXiv:2010.07168). So a metal's formation energy can be about 0.1 eV too high for each Sn atom, as our fit to measured intermetallics also finds, with a wide scatter. That changes its energy above the hull only where elemental Sn is a competing phase."], "values": {"sites": {"Sn1": {"isomer_shift_mm_per_s": 2.74, "quadrupole_splitting_mm_per_s": -0.21, "Vzz_1e21_V_per_m2": 2.52, "asymmetry": 0, "Vzz_axis": "along c"}, "Sn2": {"isomer_shift_mm_per_s": 2.58, "quadrupole_splitting_mm_per_s": -1.07, "Vzz_1e21_V_per_m2": 12.9, "asymmetry": 0.01, "Vzz_axis": "at right angles to c"}, "Sn3": {"isomer_shift_mm_per_s": 2.6, "quadrupole_splitting_mm_per_s": -1.17, "Vzz_1e21_V_per_m2": 14.1, "asymmetry": 0, "Vzz_axis": "along c"}, "Sn4": {"isomer_shift_mm_per_s": 2.69, "quadrupole_splitting_mm_per_s": -0.8, "Vzz_1e21_V_per_m2": 9.6, "asymmetry": 0.15, "Vzz_axis": "at right angles to c"}}, "mean_isomer_shift_mm_per_s": 2.65}, "structure": {"cell": {"a": 4.731, "c": 14.089}, "sites": [["Ca", "2g", 0, 0, 0.333], ["Mg", "1a", 0, 0, 0], ["Sn", "1c", 0.5, 0.5, 0], ["Sn", "2e", 0, 0.5, 0.5], ["Sn", "2h", 0.5, 0.5, 0.3296], ["Sn", "4i", 0, 0.5, 0.1593]], "relaxed_in": "r²SCAN", "starting_structure": "a calculated one from the Alexandria database"}, "ground_state": {"method": "r²SCAN", "program": "dft", "energy_above_hull_meV_per_atom": 107, "magnetic_order": "none"}, "notes_on_the_results": {"notes": ["By Löwdin's projections, Sn2's valence shell holds 1.58 s and 2.56 p electrons, of which the p orbital along the axis of Vzz holds 0.73 electrons, and the two across it 0.91 each on average; Sn3's valence shell holds 1.59 s and 2.56 p electrons, of which the p orbital along the axis of Vzz holds 0.72 electrons, and the two across it 0.92 each on average; Sn4's valence shell holds 1.66 s and 2.62 p electrons, of which the p orbital along the axis of Vzz holds 0.74 electrons, and the two across it 0.94 each on average. These counts move charge from anions to cations, so they compare only between sites with like neighbours, and to about 0.03 electron. In our tests such counts followed large changes of a gradient, but not always those of about 10%. In a few test crystals an s electron was worth about +3.6 mm/s of shift, and a p electron −0.4."]}, "run_times": {"this_property": ["r²SCAN single point with electric field gradients (12 atoms, 588 k-points): 11 s on 16 vCPUs (AMD EPYC).", "r²SCAN single point with electric field gradients (12 atoms, 288 k-points): 32 s on 4 vCPUs (AMD EPYC).", "r²SCAN single point (12 atoms, 288 k-points): 43 s on 4 vCPUs (AMD EPYC).", "Together these used 7.9 vCPU-minutes."]}}